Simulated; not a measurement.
{"formula": "HfGeTe", "space_group": "P4/nmm", "property": "vacancy", "of": {"defect": "Ge vacancy", "charge": 0}, "method": {"name": "r²SCAN supercell, relaxed in a fixed cell", "program": "dft", "known_error": "In 25 pure metals the vacancy's energy was 0.3 eV from the measured one on average and up to 1.1 eV off; no alloy or metallic compound was checked, and of magnetic compounds only two oxides, whose O vacancies were 0.3 and 0.9 eV too high."}, "notes": ["It is in a supercell of 48 atoms that repeats every 10.6 Å.", "Its cell was run without spin, so no moment was looked for.", "In the compound the chemical potential of Ge is at most its element's, and wherever it is lower, the vacancy costs less by as much.", "The values leave out spin–orbit coupling."], "caution": "Some of these results are doubtful; see the notes after them.", "values": {"formation_energy_with_its_atom_put_in_its_element_eV": 1.79, "the_same_with_no_atom_moved_eV": 2.03, "element_as": "Ge (space group Fd-3m)", "change_of_net_moment_muB": null}, "structure": {"origin_choice": 2, "cell": {"a": 3.731, "c": 10.238}, "sites": [["Hf", "2c", 0.25, 0.25, 0.2075], ["Ge", "2a", 0.75, 0.25, 0], ["Te", "2c", 0.25, 0.25, 0.6617]], "relaxed_in": "r²SCAN", "starting_structure": "a measured one from the Crystallography Open Database"}, "ground_state": {"method": "r²SCAN", "program": "dft", "energy_above_hull_meV_per_atom": 0, "magnetic_order": "none"}, "notes_on_the_results": {"notes": ["The energy with no atom moved is rough, since it adds the gain by relaxing as found on the relaxation's coarser k-points.", "Relaxing moves the nearest atoms: 4 Ge by 0.08 Å inwards; 4 Hf by 0.04 Å outwards.", "The final run's finer k-points raised the vacancy's energy by 0.12 eV, which is included. A learned potential (PET-OMat) gave DFT its first guess, and found no other low minimum by pushing the atoms around this vacancy.", "The remaining notes are on the crystal's structure and ground state.", "The crystal's relaxation moved far from the starting structure.", "Its volume ends 12% larger and its cell's c ends 20% longer than in the measured structure from which it began, which is beyond the usual error."]}, "run_times": {"this_property": ["The learned potential PET-OMat, relaxations of a supercell with a vacancy (47 atoms, 1 defect position): 22 s on 16 vCPUs (AMD EPYC).", "r²SCAN relaxation in a fixed cell, 2 runs (16 k-points, 5 steps): 34 s (48 atoms) and 35 s (47 atoms) on 16 vCPUs (AMD EPYC).", "r²SCAN single point, 3 runs: from 10 s (6 atoms, 128 k-points) to 62 s (47 atoms, 16 k-points) on 4 vCPUs (AMD EPYC), summing to 1.7 min.", "r²SCAN single point (47 atoms, 147 k-points): 84 s on 16 vCPUs (AMD EPYC).", "Together these used 53 vCPU-minutes.", "Its runs, timed or not, include those on the perfect crystal, but not any shared ones behind its element's energy."]}}